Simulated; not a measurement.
{"formula": "LiTlNd2Mo4O16", "space_group": "C2/c", "property": "point defect", "of": {"defect": "Pb on Tl's site"}, "method": {"name": "DD-RSH-CAM supercell at one k-point, with the atoms held where r²SCAN left them after a search in PBEsol, and corrected for its size", "program": "VASP 6.6.1, with our DFT code for the band gap and the permittivities, and pydefect 0.10.1 for the correction", "known_error": "Seventeen donors' levels were 0.19 eV from measured ones on average, but the six deeper than 0.1 eV were 0.4 off and the worst 1.7."}, "notes": ["Charges from +1 to −1 were calculated, in a supercell of 144 atoms whose images lie 10.3 Å apart. There, at one mean-value k-point, away from Γ, VASP relaxed twelve defect structures with PBEsol, and then, with r²SCAN, the best at each charge that the defect held. A relaxation stops, often at its first step in the second functional, once it is predicted to gain under 4 meV more in the first or 8 meV in the second, and that gain is counted. One that runs out of steps may have up to 50 meV left. The size correction (after Kumagai and Oba) uses a static permittivity of 11.8 to 16.1 by axis.", "Only the nearest neighbours are listed, so longer bonds may be left out.", "The remaining notes are on the crystal's structure and ground state.", "Nd is calculated as trivalent, with its 4f electrons held in the core, so their moment and levels are left out. Its PAW file is pslibrary's, regenerated with an added f projector that was set by agreement with VASP.", "The gap in r²SCAN is usually too narrow, but the 4f levels that are left out, above all Pr's and Tb's, can really lie inside a wide gap, and make the real one narrower still.", "The ground state's values with spin–orbit coupling are our DFT code's without it, plus the changes that VASP finds in r²SCAN, since our DFT code can't add it with our PAW files that hold 4f electrons in the core."], "caution": "Some of these results are doubtful; see the notes after them.", "structure": {"cell": {"a": 5.331, "b": 12.956, "c": 19.656, "beta": 93.43}, "sites": [["Li", "4e", 0, 0.1848, 0.25], ["Tl", "4e", 0, 0.4649, 0.25], ["Nd", "8f", -0.0001, 0.3536, 0.0337], ["Mo", "8f", 0.0127, 0.2474, 0.6495], ["Mo", "8f", 0.0168, 0.0621, 0.0929], ["O", "8f", 0.1024, 0.0936, 0.3298], ["O", "8f", 0.1263, 0.3635, 0.8296], ["O", "8f", 0.1509, 0.1658, 0.0431], ["O", "8f", 0.1704, 0.2611, 0.5694], ["O", "8f", 0.2222, 0.044, 0.6022], ["O", "8f", 0.231, 0.2119, 0.715], ["O", "8f", 0.235, 0.1561, 0.8651], ["O", "8f", 0.2452, 0.4802, 0.5401]], "relaxed_in": "r²SCAN", "starting_structure": "a calculated one from the Materials Project"}, "values": {"host_band_gap_eV": 4.75, "stable_charges": [1, 0], "further_charges_may_be_stable": true, "transition_levels": [{"charges": "+1/0", "above_valence_band_eV": 3.31, "below_conduction_band_eV": 1.44}]}, "ground_state": {"method": "r²SCAN", "program": "our DFT code", "energy_above_hull_meV_per_atom": 0, "magnetic_order_without_4f_moments": "none"}, "notes_on_the_results": {"notes": ["VASP then ran DD-RSH-CAM on three of the defect's structures and on the perfect cell, with the atoms held. Those are the states that were stable in r²SCAN or might become so, and the hybrid hasn't tested any other charge. The valence-band top is the perfect cell's highest level, moved by r²SCAN's step from its k-point to the true top, and the gap of 4.8 eV is DD-RSH-CAM's by our DFT code. These values leave out spin–orbit coupling, which hardly changes the ground state's gap. The 4f electrons of Nd are held in the core, so any band edge, level or trapping that they would bring is left out. DD-RSH-CAM's share of exact exchange falls from 100% at short range to 25% at long range, which is the inverse of the crystal's electronic permittivity, and is half way between at 0.4 Å. Where a band edge is made of d levels whose shell isn't full, DD-RSH-CAM's gap can be far too wide: by 1 to 3 eV in the monoxides from MnO to NiO (Liu et al., 2020, J. Phys.: Condens. Matter 32, 015502). In our tests it is 0.7 eV too wide in TiO₂, whose shell is empty, and in LiCoO₂, whose cobalt has no moment, it is 6.5 eV where HSE06 gives 4.2.", "As the Fermi level rises through the gap, the defect's charge goes from +1 to 0. (+1/0) lies 3.31 eV above the valence-band top and 1.44 eV below the conduction-band bottom. No negative state was found to be stable in the gap (but no starting structure put a second electron into the first one's distortion).", "Counting from the valence-band top, the study from r²SCAN's energies, in HSE06's gap of 3.8 eV, has (+1/0) at 2.59 eV. That puts (+1/0) 1.22 eV below HSE06's conduction-band bottom. That study's energy at a charge of 0 isn't plain r²SCAN's, whose self-interaction tends to spread a carrier. The trapped electron's energy is taken from its orbital, as calculated in the same structure without that carrier.", "At a charge of +1, it has 7 O at 2.52 to 2.91 Å, where Tl had 10 O at 2.77 to 3.18 Å (of which 3 O are now 3.46 to 3.58 Å away), and lies 0.5 Å off the site. At a charge of 0, with one unpaired electron and 85% of the atoms' spin on one Mo, it has 7 O at 2.44 to 2.85 Å, where Tl had 10 O at 2.77 to 3.18 Å (of which 3 O are now 3.50 to 3.64 Å away), and lies 0.5 Å off the site.", "At a charge of 0, DD-RSH-CAM leaves a force of 1.0 eV/Å, net of any in the perfect cell, on an atom, so that state might gain up to some tenths of an eV by relaxing. With self-interaction taken out, the study in r²SCAN traps an electron 1.22 eV from the conduction-band bottom, at a charge of 0. Methods can differ by half an eV or more on such a carrier, even on one structure.", "Spin–orbit coupling is left out, and could move a level in the 6p shell of Pb by half an eV or more, though hardly one in its 6s shell. At a charge of −1 the extra electrons spread widely from each of the search's usual starting structures that settled in PBEsol, whose conduction band lies too low. A DX centre isn't ruled out."]}, "run_times": {"this_property": ["Our DFT code, r²SCAN DFPT permittivity and Born charges with their ground state (48 atoms, 20 k-points, 72-point k-mesh for the field's response in a reduced basis): 22 min on 16 vCPUs (Intel Xeon).", "Our DFT code, RPA@r²SCAN dielectric matrix at one q-point with its ground state (48 atoms, 3 k-points, 2,827 empty bands, 100 eV screening cutoff): 8.2 min on 16 vCPUs (Intel Xeon).", "Our DFT code, DD-RSH-CAM single point (48 atoms, 12 k-points): 3.3 min on 32 vCPUs (Intel Xeon).", "Our DFT code, DD-RSH-CAM's screened stand-in single point with band energies (48 atoms, 12 k-points, bands at 2 k-points): 4.8 min on 32 vCPUs (Intel Xeon).", "Our DFT code, r²SCAN single point, 2 runs (48 atoms): 14 s (20 k-points) and 26 s (75 k-points) on 16 vCPUs (Intel Xeon).", "Our DFT code, HSE06 single point with band energies (48 atoms, 12 k-points, bands at 2 k-points): 4.5 min on 32 vCPUs (Intel Xeon).", "Our DFT code, r²SCAN single point with band energies (48 atoms, 45 k-points, bands at 4 k-points): 31 s on 16 vCPUs (Intel Xeon).", "Our DFT code, r²SCAN DFPT Γ-point phonons, permittivity and Born charges with their ground state (48 atoms, 20 k-points, 72-point k-mesh for the field's response in a reduced basis): 1.8 h on 16 vCPUs (Intel Xeon).", "pydefect, finite-size charge corrections, 21 runs: 2 to 12 s each on 4 vCPUs, summing to 88 s.", "Its runs, timed or not, include those on the perfect crystal, and the semilocal search for the defect's structures."]}}